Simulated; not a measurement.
{"material": "amorphous SiO₂/largely crystalline HfO₂ with an oxide layer of 75% La and 25% Ga", "family": "dipole layers between amorphous silica and largely crystalline hafnia", "design": {"dopant": "La", "codopant": "Ga", "share": 25}, "added_cations_1e14_per_cm2": {"Ga": 1.81, "La": 5.44}, "method": "Learned potentials made this structure. NEP89 quenched the two films, and PET-MAD relaxed them, and then, with every mass set to 25 u, melted the middle of the stack at 5000 K, held it at 3200 K for 4.5 ps, cooled it to 1400 K in 9 ps and then to 100 K, and relaxed it. r²SCAN in our DFT code at 500 eV (PAW, Γ point, dipole correction) then relaxed it for up to 12 steps, towards 0.12 eV/Å. Atoms tagged 0 stayed where the potentials put them, and those tagged 2 moved as one body. The undoped stacks' and crystalline oxides' values were calculated beforehand in our DFT code, with the same PAW files. A threshold shift is the vacuum step of a blank, which is the same stack with a layer of HfO₂, less this stack's.", "check_against_measurements": {"summary": "This method missed its check against measured shifts twice. At first, against the stack with no layer, only three of La, Al, Y, Mg and Sc had the right sign, where four were asked. The blank was brought in after that, and Ti, Ta, Sr and three lanthanides were tried, the last with Y standing in for them in the melt. Differences between layers were then 0.32 V off (root mean square), where 0.25 was allowed and predicting no change gives 0.44. Against the blank, ten of the 11 shifts were too negative, and two of the three measured as positive weren't reproduced. The most negative shift was about twice the largest reported for it, and for the four new elements with negative measured shifts, differences were no better than predicting none. So the check supports a large change's direction, and not its size. Most measured doses are unknown, and two values are inferred from abstracts. The other elements, and the gap, thickness and energy, are unchecked.", "properties": {"threshold shift": {"bar": "missed, with differences between layers 0.32 V off, where 0.25 was allowed and predicting no change gives 0.44, and two of three measured positive shifts not reproduced", "least_change_taken_as_resolved": "0.75 V"}}}, "limits": "There is no silicon channel, gate metal or fixed charge, and the layer was put at the interface by hand. The potentials have no explicit long-range electrostatics. PET-MAD's energies favour large dipoles more than r²SCAN's do, so it probably exaggerates differences between layers. The slab's free faces can set its gap. The melt's height is fixed by an assumed volume for each oxide, which the added thickness mostly repeats.", "zero_of_the_shifts": "The blank only adds HfO₂ to HfO₂, which should shift nothing, yet its vacuum step lies 0.26 ± 0.05 V from that of the stack with no layer, for an unknown cause. So the zero of these shifts is unsure by about that much, and those from the blank were mostly more negative than the measured ones.", "cells": 128, "threshold_shift_V": {"mean": -0.557, "standard_error": 0.062}, "added_thickness_angstrom": {"mean": 2.722, "standard_error": 0.023}, "slab_gap_r2SCAN_plus_HSE06_opening_eV": {"mean": 5.117, "standard_error": 0.04}, "energy_per_cation_from_crystalline_oxide_eV": {"mean": -0.411, "standard_error": 0.029}, "single_cells_shifts_V": [0.91, -1.01, -0.14, -0.83, -0.56, -0.54, -0.12, -1.1, -0.57, -0.87, -2.11, 0.08, -0.64, 0.28, 0.6, -0.18, -1.05, -0.96, -0.01, 0.64, -0.8, -1.08, -0.15, 0.67, -0.56, -1.02, -1.24, -0.54, -0.95, 0.78, 0.04, -0.55, -0.72, 0.84, -0.33, -0.64, -0.6, 0.23, -0.86, -0.17, -1.39, -1.55, -0.84, -0.05, -1.06, -1.0, -0.64, -0.36, -1.78, -0.96, -0.45, -1.42, -0.62, -0.99, -0.41, -0.57, -1.6, 0.11, -1.25, -2.29, -0.19, -1.19, 0.72, -0.98, -1.85, -1.03, 0.32, -0.36, -1.13, 0.02, -1.99, 0.22, 0.97, -0.06, -0.12, -0.91, -0.92, -0.04, -1.17, -1.27, -1.28, -0.39, -0.44, -0.9, -0.84, -0.3, 0.48, -0.44, -0.76, -0.57, -0.12, -0.45, -0.16, -1.5, -0.49, -0.14, -0.78, -1.0, 0.76, -1.29, -1.22, -0.07, 0.55, -0.8, 0.26, -1.24, -0.9, -1.25, -0.26, -1.13, -0.28, -1.13, -1.28, -1.64, -0.07, -0.92, -0.85, 0.29, -0.63, 0.48, 0.45, -0.25, 0.51, -0.9, -1.73, -1.45, 0.08, 0.63], "report": "Means over 128 cells, each ± its standard error. Of its oxygens, 38% also bind Si and 50% Hf. Its depths have a standard deviation of 1.9 Å.\nLa: effective coordination number 5.3, with La–O bonds of 2.42 Å. Of its oxygens, 46% also bind Si and 57% Hf. Its depths have a standard deviation of 2.0 Å.\nAgainst the stack with no layer, Si–O–Si bridges change by −2.6 ± 0.2 a cell, and oxygens on just one Si by +5.2 ± 0.4. Against the blank, whose HfO₂ itself opens about two bridges, they change by −0.5 ± 0.2 and +1.1 ± 0.4.\nThickness added to the stack with no layer: +2.72 ± 0.02 Å. The melt was held 2.77 Å taller, by an assumed 38.1 Å³ for each added cation with its oxygen, so this thickness mostly repeats an input.\nGap of the whole slab: 5.12 ± 0.04 eV, against 5.09 in the blank. It is r²SCAN's mean of 4.02 eV, plus the 1.10 eV that HSE06 adds in 4 of the cells.\nIn r²SCAN the highest filled state lies 94% on O, with 36% in the two unmelted outer layers. In r²SCAN the lowest empty state lies 46% on O, 31% on Hf, 15% on La, 5% on Si, with 45% in the two unmelted outer layers. A state's shares are as our DFT code divides it among the atoms, and another division would give other shares.\nEnergy to take in a cation from Ga₂O₃ (space group 12, relaxed in r²SCAN in VASP) and La₂O₃ (space group 164, relaxed in r²SCAN in VASP): −0.41 ± 0.03 eV. It includes what the fast quench leaves in the glass.\nr²SCAN's root mean square force on the melted atoms was 0.18 eV/Å before it relaxed them. The largest force left in a cell has a median of 0.09 eV/Å, and is at most 8.74.", "run_times": ["melt and quench of 2 cells with the learned potential PET-MAD, 64 runs (164 atoms): 2,234 to 7,259 s each on 4 vCPUs (AMD EPYC, Intel Xeon).", "r²SCAN relaxation in our DFT code, 128 runs (164 atoms): 120 to 1,363 s each on 16 vCPUs (AMD EPYC, Intel Xeon).", "HSE06 single point in our DFT code, 4 runs (164 atoms): 431 to 812 s each on 16 vCPUs (AMD EPYC, Intel Xeon)."]}